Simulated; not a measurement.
{"material": "amorphous SiO₂/largely crystalline HfO₂ with an oxide layer of 75% V and 25% Sc", "family": "dipole layers between amorphous silica and largely crystalline hafnia", "design": {"dopant": "V", "codopant": "Sc", "share": 25}, "added_cations_1e14_per_cm2": {"Sc": 1.81, "V": 5.44}, "method": "Learned potentials made this structure. NEP89 quenched the two films, and PET-MAD relaxed them, and then, with every mass set to 25 u, melted the middle of the stack at 5000 K, held it at 3200 K for 4.5 ps, cooled it to 1400 K in 9 ps and then to 100 K, and relaxed it. r²SCAN at 500 eV (PAW, Γ point, dipole correction) then relaxed it for up to 12 steps, towards 0.12 eV/Å. Atoms tagged 0 stayed where the potentials put them, and those tagged 2 moved as one body. The undoped stacks' and crystalline oxides' values were calculated beforehand in the DFT code, with the same PAW files. A threshold shift is the vacuum step of a blank, which is the same stack with a layer of HfO₂, less this stack's.", "check_against_measurements": "This method missed its check: for six elements, differences between mean shifts were 0.32 V off, where 0.25 was allowed and predicting no change gives 0.44. That supports a large change's direction, and not its size. The other quantities are unchecked. Measured with Sc alone, in other stacks: −0.05 V for a whole film of its oxide, with fixed charge taken out (Adachi et al., ECS Transactions 11(4), 157, 2007). No measured shift was compared for V.", "limits": "There is no silicon channel, gate metal or fixed charge, and the layer was put at the interface by hand. The potentials have no explicit long-range electrostatics. PET-MAD's energies favour large dipoles more than r²SCAN's do, so it probably exaggerates differences between layers. The slab's free faces can set its gap. The melt's height is fixed by an assumed volume for each oxide, which the added thickness mostly repeats.", "note": "This is one small glass. Its step scatters from glass to glass by 0.6 to 1.2 V, depending on the layer, so only the mean of many is a prediction. A state's shares are as the DFT code divides it among the atoms, and another division would give other shares.", "zero_of_the_shifts": "The blank only adds HfO₂ to HfO₂, which should shift nothing, yet its vacuum step lies 0.26 ± 0.05 V from that of the stack with no layer, for an unknown cause. So the zero of these shifts is unsure by about that much, and those from the blank were mostly more negative than the measured ones. This layer's mean shift is negative from the blank and positive from the stack with no layer, so the calculation doesn't show which way it moves a threshold.", "threshold_shift_of_all_cells_V": {"mean": -0.127, "standard_error": 0.072, "cells": 121, "mean_from_the_stack_with_no_layer": 0.141}, "r2SCAN": {"vacuum_step_hafnia_less_silica_eV": 0.243, "slab_gap_eV": 2.124, "highest_filled_state_shares": {"Si": 0.0, "O": 0.95, "Hf": 0.05, "V": 0.0, "Sc": 0.0}, "lowest_empty_state_shares": {"Si": 0.0, "O": 0.22, "Hf": 0.03, "V": 0.75, "Sc": 0.0}, "threshold_shift_V": -1.87, "largest_force_left_eV_per_angstrom": 0.084, "dopants": {"Sc": {"effective_coordination_number": 4.54, "oxygen_bond_angstrom": 2.052, "share_of_its_oxygens_on_Si": 0.36, "share_of_its_oxygens_on_Hf": 0.18}, "V": {"effective_coordination_number": 3.82, "oxygen_bond_angstrom": 1.718, "share_of_its_oxygens_on_Si": 0.17, "share_of_its_oxygens_on_Hf": 0.54}}, "Si_O_Si_bridges": 44, "oxygens_on_one_Si": 7, "O_O_bonds": 0}, "structure_from_the_learned_potentials": {"cell_angstrom": [10.5, 10.5, 30.0], "elements": "Si Si O O Si O O Si O Si Si Si O O O O Si Si O O O O Si O O O O O Si O Si O O O O O Si O Si O Si O O O O O O O O O Si O Si Si Si Si O Si O O O O O Si Si O O O O O O Si O O O O O O Hf O O O O O Hf O O Hf O Hf O O Hf O O O Hf Hf O Hf Hf O O Hf O O O O Hf Hf O Hf Hf Hf O O O O Hf O O O O O O O Hf O Hf Hf O O Hf O O O O Hf Hf Hf O Hf O O V V V V O O O O O O Sc V O Sc O O O O O O O O O O O V", "tags": "10011110111001011101001010100101101010011100011111101000111000010011101011221221211222222111112112122221121222212121111222111111212221212121112211111111111111111111111111", "positions_angstrom": [[7.086, 5.38, 12.149], [10.06, 7.42, 6.456], [2.42, 7.739, 7.594], [3.458, 8.068, 9.958], [10.017, 1.201, 13.591], [0.683, 3.557, 9.55], [4.162, 3.668, 10.183], [6.4, 3.985, 7.002], [5.719, 10.133, 10.713], [3.386, 2.546, 11.188], [8.172, 2.688, 11.613], [7.18, 6.887, 6.15], [9.618, 8.591, 7.508], [4.392, 1.519, 11.979], [2.889, 2.609, 8.518], [0.69, 9.876, 10.262], [10.373, 4.67, 10.334], [8.017, 4.961, 9.523], [6.654, 5.325, 6.06], [8.542, 6.088, 12.495], [2.307, 5.9, 5.799], [6.117, 7.909, 5.419], [2.125, 5.148, 12.457], [0.992, 3.598, 6.993], [0.737, 5.284, 11.499], [8.722, 7.001, 5.59], [9.478, 8.578, 11.932], [6.251, 1.048, 8.566], [8.091, 9.01, 7.873], [5.994, 6.03, 13.055], [3.432, 8.661, 8.445], [2.356, 1.385, 10.573], [0.297, 2.094, 14.661], [0.709, 1.144, 8.44], [6.925, 5.593, 10.493], [4.889, 4.062, 7.572], [9.055, 7.522, 13.118], [2.571, 5.163, 8.273], [4.986, 8.916, 6.044], [1.575, 8.287, 12.008], [1.708, 0.347, 9.472], [0.442, 0.119, 12.803], [0.806, 8.001, 5.552], [0.138, 6.085, 7.217], [6.625, 2.439, 6.421], [6.005, 0.008, 13.312], [7.601, 1.448, 10.777], [4.85, 7.878, 17.164], [9.414, 2.253, 12.495], [9.456, 5.736, 9.479], [3.088, 7.946, 11.553], [2.778, 10.134, 8.437], [0.403, 9.356, 11.778], [1.266, 2.675, 8.327], [3.678, 4.028, 8.639], [6.469, 0.862, 6.941], [3.16, 6.35, 11.945], [4.928, 10.468, 12.092], [8.872, 3.754, 10.483], [7.447, 4.266, 8.202], [7.717, 10.283, 6.885], [4.834, 8.659, 7.65], [3.55, 8.438, 5.358], [6.888, 0.306, 9.861], [1.484, 5.181, 7.047], [7.299, 7.582, 7.635], [2.644, 3.608, 12.171], [7.877, 9.612, 9.363], [7.122, 3.723, 12.241], [5.354, 0.035, 6.017], [3.921, 9.199, 12.234], [2.321, 7.546, 5.98], [2.803, 1.969, 18.742], [0.202, 2.575, 19.19], [3.607, 4.307, 24.592], [6.052, 7.802, 24.639], [5.026, 0.807, 20.891], [6.372, 6.05, 22.827], [7.489, 0.802, 23.107], [2.312, 9.384, 18.947], [3.651, 6.046, 22.631], [0.886, 1.129, 17.147], [10.363, 9.593, 18.915], [8.906, 9.549, 22.63], [7.49, 4.301, 23.113], [8.86, 7.802, 24.588], [3.606, 0.802, 24.582], [2.24, 7.799, 23.109], [6.047, 0.797, 24.632], [0.989, 4.447, 19.112], [2.425, 0.776, 20.939], [7.717, 2.463, 19.211], [8.977, 9.474, 20.456], [2.054, 6.295, 19.114], [8.854, 0.804, 24.584], [0.617, 7.606, 17.45], [3.763, 9.575, 20.46], [10.154, 6.049, 24.216], [2.622, 7.855, 21.04], [2.241, 4.301, 23.113], [4.905, 9.548, 24.211], [6.371, 2.552, 22.825], [1.126, 9.55, 22.829], [6.367, 4.271, 19.404], [2.496, 7.618, 15.637], [6.051, 4.297, 24.643], [8.741, 0.349, 14.168], [8.899, 2.555, 22.631], [4.903, 6.048, 24.219], [2.237, 0.802, 23.111], [3.65, 2.558, 22.632], [8.978, 6.082, 20.531], [7.492, 7.799, 23.112], [3.832, 2.511, 20.482], [1.122, 6.049, 22.822], [7.74, 0.676, 21.023], [5.633, 2.082, 16.298], [7.882, 7.8, 21.061], [9.195, 2.559, 20.562], [8.858, 4.307, 24.589], [3.654, 9.547, 22.626], [1.12, 2.55, 22.822], [5.047, 5.816, 18.876], [2.873, 2.328, 15.879], [2.457, 4.218, 20.653], [10.239, 4.44, 20.751], [1.081, 0.726, 19.258], [7.706, 4.335, 20.974], [10.153, 9.549, 24.218], [3.699, 6.102, 20.399], [0.802, 7.798, 24.639], [0.796, 0.802, 24.64], [4.902, 2.55, 24.218], [4.949, 4.241, 20.826], [0.801, 4.298, 24.639], [10.329, 7.621, 20.257], [3.61, 7.8, 24.581], [4.08, 1.282, 17.258], [10.152, 2.55, 24.216], [6.2, 7.697, 18.629], [4.999, 7.967, 20.219], [6.454, 0.818, 19.456], [6.376, 9.548, 22.819], [8.9, 6.052, 22.63], [7.291, 9.885, 14.345], [1.235, 2.431, 16.171], [8.49, 5.679, 17.259], [1.061, 8.036, 18.941], [7.601, 3.284, 14.807], [4.836, 10.349, 18.57], [3.604, 10.193, 16.098], [10.177, 0.735, 20.756], [7.486, 6.148, 19.123], [4.914, 8.199, 14.568], [6.181, 6.742, 14.889], [6.475, 3.558, 15.898], [5.237, 2.54, 18.886], [0.872, 6.42, 15.347], [9.486, 5.508, 15.975], [9.77, 5.535, 18.55], [5.545, 4.934, 15.528], [1.074, 3.942, 17.043], [1.703, 5.296, 13.975], [7.399, 4.261, 17.35], [6.881, 9.916, 15.866], [7.417, 6.979, 16.753], [7.39, 9.46, 19.047], [10.231, 7.434, 14.169], [7.71, 8.151, 13.911], [3.885, 8.518, 15.887]]}, "structure_after_r2SCAN": {"cell_angstrom": [10.5, 10.5, 30.0], "elements": "Si Si O O Si O O Si O Si Si Si O O O O Si Si O O O O Si O O O O O Si O Si O O O O O Si O Si O Si O O O O O O O O O Si O Si Si Si Si O Si O O O O O Si Si O O O O O O Si O O O O O O Hf O O O O O Hf O O Hf O Hf O O Hf O O O Hf Hf O Hf Hf O O Hf O O O O Hf Hf O Hf Hf Hf O O O O Hf O O O O O O O Hf O Hf Hf O O Hf O O O O Hf Hf Hf O Hf O O V V V V O O O O O O Sc V O Sc O O O O O O O O O O O V", "tags": "10011110111001011101001010100101101010011100011111101000111000010011101011221221211222222111112112122221121222212121111222111111212221212121112211111111111111111111111111", "positions_angstrom": [[7.023, 5.302, 12.153], [10.06, 7.42, 6.456], [2.42, 7.739, 7.594], [3.458, 8.011, 9.928], [9.93, 1.0, 13.533], [0.667, 3.549, 9.542], [4.166, 3.638, 10.174], [6.4, 3.985, 7.002], [5.657, 10.072, 10.668], [3.382, 2.5, 11.173], [8.135, 2.615, 11.642], [7.18, 6.887, 6.15], [9.618, 8.591, 7.508], [4.379, 1.456, 11.949], [2.889, 2.609, 8.518], [0.668, 9.8, 10.218], [10.338, 4.618, 10.362], [7.99, 4.907, 9.557], [6.654, 5.325, 6.06], [8.5, 5.971, 12.456], [2.307, 5.9, 5.799], [6.117, 7.909, 5.419], [2.113, 5.08, 12.457], [0.992, 3.598, 6.993], [0.705, 5.212, 11.528], [8.722, 7.001, 5.59], [9.44, 8.439, 11.918], [6.251, 1.048, 8.566], [8.091, 9.01, 7.873], [5.944, 5.939, 13.065], [3.432, 8.661, 8.445], [2.328, 1.354, 10.56], [0.177, 1.825, 14.666], [0.709, 1.144, 8.44], [6.862, 5.515, 10.493], [4.889, 4.062, 7.572], [8.989, 7.393, 13.113], [2.571, 5.163, 8.273], [4.986, 8.916, 6.044], [1.524, 8.153, 11.932], [1.679, 0.314, 9.471], [0.412, -0.013, 12.736], [0.806, 8.001, 5.552], [0.138, 6.085, 7.217], [6.625, 2.439, 6.421], [5.923, -0.158, 13.292], [7.537, 1.395, 10.796], [4.965, 7.29, 16.899], [9.382, 2.118, 12.475], [9.423, 5.686, 9.509], [3.057, 7.861, 11.519], [2.778, 10.134, 8.437], [0.356, 9.226, 11.721], [1.266, 2.675, 8.327], [3.678, 4.028, 8.639], [6.469, 0.862, 6.941], [3.141, 6.266, 11.902], [4.871, 10.389, 12.062], [8.846, 3.683, 10.5], [7.447, 4.266, 8.202], [7.717, 10.283, 6.885], [4.834, 8.659, 7.65], [3.55, 8.438, 5.358], [6.844, 0.271, 9.863], [1.484, 5.181, 7.047], [7.299, 7.582, 7.635], [2.628, 3.547, 12.147], [7.861, 9.599, 9.361], [7.09, 3.653, 12.254], [5.354, 0.035, 6.017], [3.83, 9.153, 12.185], [2.321, 7.546, 5.98], [2.538, 1.486, 18.707], [-0.092, 1.892, 19.086], [3.37, 3.624, 24.504], [5.816, 7.118, 24.552], [4.822, 0.145, 20.834], [6.135, 5.366, 22.74], [7.252, 0.118, 23.02], [2.107, 8.737, 18.855], [3.415, 5.363, 22.544], [0.771, 0.487, 17.049], [10.176, 8.906, 18.89], [8.669, 8.866, 22.543], [7.253, 3.618, 23.026], [8.623, 7.119, 24.5], [3.369, 0.119, 24.495], [2.004, 7.116, 23.021], [5.811, 0.114, 24.545], [0.824, 3.717, 19.133], [2.208, 0.109, 20.827], [7.476, 1.788, 19.099], [8.759, 8.802, 20.386], [1.887, 5.551, 19.083], [8.617, 0.12, 24.496], [0.486, 6.908, 17.497], [3.553, 8.94, 20.365], [9.917, 5.366, 24.129], [2.345, 7.208, 20.892], [2.004, 3.618, 23.026], [4.669, 8.864, 24.123], [6.134, 1.868, 22.737], [0.889, 8.867, 22.742], [6.178, 3.604, 19.289], [2.331, 7.336, 15.758], [5.814, 3.613, 24.555], [8.693, 0.084, 14.065], [8.663, 1.872, 22.543], [4.666, 5.365, 24.131], [2.001, 0.118, 23.024], [3.414, 1.874, 22.545], [8.776, 5.392, 20.464], [7.256, 7.116, 23.025], [3.628, 1.863, 20.44], [0.885, 5.366, 22.734], [7.522, 0.014, 20.929], [5.429, 1.704, 16.256], [7.633, 7.111, 20.939], [8.942, 1.875, 20.479], [8.621, 3.624, 24.501], [3.417, 8.864, 22.539], [0.884, 1.867, 22.734], [4.86, 5.168, 18.749], [2.741, 1.854, 15.842], [2.246, 3.527, 20.685], [10.025, 3.741, 20.712], [0.846, 0.076, 19.182], [7.484, 3.647, 20.877], [9.916, 8.866, 24.13], [3.524, 5.447, 20.311], [0.566, 7.114, 24.551], [0.56, 0.118, 24.553], [4.666, 1.867, 24.13], [4.752, 3.604, 20.705], [0.564, 3.614, 24.552], [10.13, 6.945, 20.25], [3.373, 7.117, 24.494], [3.896, 0.849, 17.238], [9.915, 1.867, 24.128], [6.069, 6.994, 18.58], [4.759, 7.307, 20.09], [6.231, 0.145, 19.374], [6.14, 8.865, 22.732], [8.663, 5.368, 22.543], [7.214, 9.693, 14.305], [1.104, 1.884, 16.182], [8.438, 5.056, 17.167], [0.922, 7.351, 19.001], [7.46, 2.55, 14.639], [4.547, 9.776, 18.502], [3.58, 9.796, 15.984], [9.956, 0.071, 20.688], [7.31, 5.43, 19.029], [4.636, 7.783, 14.425], [6.029, 6.439, 15.008], [6.396, 3.034, 15.731], [5.016, 1.882, 18.817], [0.726, 6.165, 15.368], [9.439, 4.988, 15.87], [9.618, 4.858, 18.506], [5.614, 4.494, 15.326], [0.901, 3.33, 17.072], [1.707, 5.197, 13.975], [7.342, 3.636, 17.196], [6.792, 9.683, 15.825], [7.411, 6.422, 16.74], [7.166, 8.802, 18.968], [10.129, 7.251, 14.195], [7.621, 7.989, 13.883], [3.796, 8.12, 15.842]]}, "run_times": ["melt and quench of 2 cells with the learned potential PET-MAD, 64 runs (170 atoms): 3,135 to 6,532 s each on 4 vCPUs (AMD EPYC).", "r²SCAN relaxation, 127 runs (170 atoms): 95 to 1,466 s each on 16 vCPUs (AMD EPYC, Intel Xeon).", "HSE06 single point, 4 runs (170 atoms): 606 to 835 s each on 16 vCPUs (AMD EPYC)."]}